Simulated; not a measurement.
{"formula": "Na2CuP", "space_group": "Cmcm", "property": "phonon spectrum", "method": {"name": "harmonic phonons by finite displacements in r²SCAN", "program": "The DFT code for the forces and phonopy 4.13 for the interpolation, with our own scripts for the force constants and sums", "known_error": "In our tests of r²SCAN on insulators without moments, the highest optical frequency at Γ, without any longitudinal shift, was typically 1.3% from the measured one (91 crystals) and the entropy at 298 K 1.2% (62), with nine in ten within about 6 and 4%, but one soft polar mode was 30% too low."}, "notes": ["The force constants are from frozen waves at 6 distinct wavevectors, on a superlattice that is at least 10 Å across.", "The LO–TO splitting is from Born charges and ε∞ found by perturbation theory with r²SCAN.", "The optical frequencies at Γ are without the shift of the longitudinal modes.", "The sums over the modes are given whether or not the crystal survives to each temperature, and leave out anharmonicity and thermal expansion.", "An instability between the calculated wavevectors could be missed, as could a weak one to a uniform strain.", "The Debye temperature is that of a Debye spectrum with the same mean frequency, and can lie far from the usual one, which rests on the sound waves.", "Wavevectors q are in the reciprocal axes of the conventional cell."], "caution": "Some of these results are doubtful; see the notes after them.", "values": {"has_imaginary_modes": false, "highest_frequency_cm-1": 396, "optical_frequencies_at_gamma_cm-1": [109, 111, 116, 122, 132, 132, 142, 144, 144, 144, 159, 163, 194, 195, 198, 210, 220, 267, 311, 343, 375], "highest_longitudinal_frequency_at_gamma_cm-1": 396, "frequencies_at_zone_boundary_cm-1": {"q = (1, 0, 0)": [63, 64, 83, 88, 98, 100, 107, 126, 127, 150, 153, 157, 159, 160, 168, 191, 192, 202, 212, 235, 262, 316, 346, 374], "q = (0, 0, 1/2)": [68, 68, 99, 99, 99, 99, 129, 129, 129, 129, 132, 132, 165, 165, 174, 174, 204, 204, 215, 215, 293, 293, 368, 368], "q = (1/2, 1/2, 0)": [71, 77, 94, 106, 109, 111, 111, 117, 134, 142, 142, 148, 154, 169, 177, 178, 184, 187, 225, 233, 258, 318, 340, 392], "q = (1/2, 1/2, 1/2)": [90, 90, 93, 93, 106, 106, 115, 115, 131, 131, 135, 135, 162, 162, 165, 165, 197, 197, 227, 227, 294, 294, 362, 362], "q = (1, 0, 1/2)": [97, 97, 107, 107, 108, 108, 113, 113, 131, 131, 132, 132, 155, 155, 182, 182, 202, 202, 213, 213, 287, 287, 368, 368]}, "dispersion_cm-1": {"(ζ, 0, 0)": {"ζ = 0": [0, 0, 0, 109, 111, 116, 127, 132, 132, 142, 144, 144, 144, 159, 169, 194, 195, 198, 210, 261, 267, 311, 343, 375], "ζ = 1/4*": [20, 21, 50, 108, 109, 118, 129, 130, 132, 142, 145, 146, 147, 159, 170, 175, 194, 202, 209, 261, 266, 312, 344, 374], "ζ = 1/2*": [39, 41, 82, 103, 108, 108, 128, 132, 136, 145, 147, 150, 150, 162, 165, 174, 186, 193, 213, 257, 264, 313, 345, 374], "ζ = 3/4*": [56, 57, 94, 94, 95, 107, 108, 127, 130, 149, 153, 155, 160, 162, 169, 179, 192, 194, 209, 247, 263, 315, 346, 374], "ζ = 1": [63, 64, 83, 88, 98, 100, 107, 126, 127, 150, 153, 157, 159, 160, 168, 191, 192, 202, 212, 235, 262, 316, 346, 374]}, "(0, ζ, 0)": {"ζ = 0": [0, 0, 0, 109, 111, 116, 122, 132, 142, 144, 144, 144, 149, 163, 180, 195, 196, 198, 210, 220, 267, 311, 343, 396], "ζ = 1/4*": [6, 43, 58, 108, 111, 111, 116, 124, 134, 141, 149, 153, 159, 163, 173, 192, 198, 199, 212, 220, 262, 314, 343, 396], "ζ = 1/2*": [37, 71, 91, 103, 104, 109, 110, 113, 134, 140, 148, 154, 154, 169, 178, 184, 201, 201, 217, 217, 258, 318, 341, 393], "ζ = 3/4*": [67, 71, 79, 93, 99, 105, 107, 127, 133, 134, 153, 156, 157, 169, 170, 188, 197, 201, 212, 228, 260, 317, 342, 383], "ζ = 1": [63, 64, 83, 88, 98, 100, 107, 126, 127, 150, 153, 157, 159, 160, 168, 191, 192, 202, 212, 235, 262, 316, 346, 374]}, "(0, 0, ζ)": {"ζ = 0": [0, 0, 0, 109, 115, 116, 122, 132, 142, 144, 144, 144, 145, 159, 163, 194, 195, 198, 210, 220, 267, 334, 343, 375], "ζ = 1/8*": [17, 29, 39, 104, 116, 119, 120, 129, 132, 140, 141, 147, 155, 157, 167, 189, 199, 200, 210, 220, 268, 327, 349, 374], "ζ = 1/4*": [35, 57, 75, 94, 112, 114, 116, 123, 131, 135, 138, 150, 152, 164, 173, 184, 202, 205, 208, 219, 273, 316, 357, 373], "ζ = 3/8*": [52, 80, 82, 103, 103, 105, 112, 127, 131, 132, 134, 143, 155, 170, 175, 176, 203, 206, 210, 218, 282, 305, 363, 372], "ζ = 1/2": [68, 68, 99, 99, 99, 99, 129, 129, 129, 129, 132, 132, 165, 165, 174, 174, 204, 204, 215, 215, 293, 293, 368, 368]}}, "density_of_states": {"bin_width_cm-1": 20, "percent_of_modes": [0, 1, 2, 4, 8, 16, 13, 9, 12, 7, 6, 4, 1, 3, 2, 3, 0, 3, 4, 1]}, "mean_frequency_cm-1": 173, "mean_frequency_by_element_cm-1": {"Na": 153, "Cu": 143, "P": 243}, "debye_temperature_of_the_mean_frequency_K": 332, "widest_gap_cm-1": 0, "zero_point_energy_meV_per_atom": 32.1, "vibrational_free_energy_meV_per_atom": {"50 K": 32, "100 K": 28, "200 K": 10, "298 K": -20, "600 K": -152, "1000 K": -387}, "vibrational_entropy_J_per_K_mol_atoms": {"50 K": 3.0, "100 K": 10.9, "200 K": 24.0, "298 K": 33.0, "600 K": 49.9, "1000 K": 62.5}, "isochoric_heat_capacity_J_per_K_mol_atoms": {"50 K": 7.0, "100 K": 15.6, "200 K": 21.6, "298 K": 23.3, "600 K": 24.5, "1000 K": 24.8}, "isochoric_specific_heat_at_298_K_J_per_g_K": 0.663, "mean_on_site_force_constant_N_per_m": {"Na": 34, "Cu": 106, "P": 124}, "rms_displacement_along_one_axis_at_298_K_Å": null, "rms_displacement_along_one_axis_at_0_K_Å": null, "rms_displacement_by_axis_at_298_K_Å": null}, "structure": {"cell": {"a": 8.632, "b": 6.928, "c": 5.186}, "sites": [["Na", "8g", 0.1728, 0.3573, 0.25], ["Cu", "4a", 0, 0, 0], ["P", "4c", 0, 0.7398, 0.25]], "relaxed_in": "r²SCAN", "starting_structure": "a measured one from the Crystallography Open Database"}, "ground_state": {"method": "r²SCAN", "program": "dft", "energy_above_hull_meV_per_atom": 0, "magnetic_order": "none"}, "notes_on_the_results": {"notes": ["No mode is imaginary at the wavevectors that were calculated. Between them the interpolation dips to 5i cm⁻¹ in a few modes, which is probably its own error.", "The zone's boundary is listed only where a wave doubles the cell. The softest mode there has 63% of its kinetic energy on Cu, 26% on P and 11% on Na, and moves the atoms mostly along b.", "The spectrum has no gap wider than 6 cm⁻¹.", "The displacements are unsettled and may be far off, and the sums at 50 to 200 K are less sure than the rest, since they rest on the longest waves, which the interpolation makes too soft.", "The dispersion's lines are in the reciprocal axes of the conventional cell, and run from Γ up to the wave that doubles the primitive cell. A point with * is interpolated, which is least sure for the lowest branches, and can make a real mode imaginary. At ζ = 0 the longitudinal modes have their shift for that direction. Here the interpolation may well make the lowest modes too soft.", "The remaining notes are on the crystal's structure and ground state.", "At its size, the gap in r²SCAN is typically 20 to 40% too narrow, by our tests, and can be under half the real one."]}, "run_times": {"this_property": ["r²SCAN single point (8 atoms, 384 k-points): 20 s on 4 vCPUs (AMD EPYC).", "r²SCAN single point, 38 runs: from 10 s (8 atoms, 384 k-points) to 34 s (16 atoms, 192 k-points) on 16 vCPUs, summing to 14 min.", "r²SCAN DFPT permittivity and Born charges with their ground state (8 atoms, 144 k-points, 480-point k-mesh for the density and further k-points of its own for the field's response): 27 s on 16 vCPUs (AMD EPYC).", "phonopy, phonon spectrum and thermal properties from given force constants (8 atoms): 2 s on 4 vCPUs (AMD EPYC).", "phonopy, phonon density of states from given force constants (8 atoms): 2 s on 4 vCPUs (AMD EPYC).", "phonopy, phonon dispersion from given force constants (8 atoms): 2 s on 4 vCPUs (AMD EPYC).", "Together these used 3.7 vCPU-hours."]}}